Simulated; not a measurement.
{"formula": "CaAl2Si2O7(OH)2·H2O", "space_group": "Cmcm", "property": "relaxed structure and ground state", "method": {"name": "optB88-vdW", "program": "VASP 6.6.1", "in_general": "The crystal is relaxed with density functional theory in VASP, a plane-wave PAW code, using optB88-vdW, a nonlocal van der Waals functional, with spin. DFT starts from a learned potential's guess (PET-MAD or PET-OMat) where that lies near the starting structure, and from the starting structure too where the guess goes far. A few collinear magnetic orders are tried wherever a moment survives, and the relaxation keeps the starting symmetry unless such an order lowers it. All this is at 0 K, for perfectly ordered crystals, without zero-point energy, spin–orbit coupling or a Hubbard U. VASP gives the energies, forces and stresses, and our own optimiser moves the atoms and the cell, with the stress corrected for the finite cutoff."}, "values": {"volume_Å3_per_atom": 9.02, "density_g_per_cm3": 3.05, "formation_energy_eV_per_atom": -2.554, "band_gap_eV": 5.3, "least_direct_gap_eV": 5.3, "magnetic_order": "none"}, "structure": {"cell": {"a": 5.854, "b": 8.863, "c": 13.207}, "sites": [["Ca", "4c", 0, 0.1642, 0.25], ["Al", "8d", 0.25, 0.25, 0], ["H", "8f", 0, 0.0338, 0.5649], ["H", "8f", 0, 0.165, 0.6878], ["Si", "8f", 0, 0.4828, 0.633], ["O", "4c", 0, 0.447, 0.25], ["O", "4c", 0, 0.8959, 0.25], ["O", "8f", 0, 0.1423, 0.5524], ["O", "8f", 0, 0.3602, 0.0644], ["O", "16h", 0.2303, 0.3819, 0.6161]], "relaxed_in": "optB88-vdW", "starting_structure": "a measured one from the Crystallography Open Database", "before_relaxation": {"space_group": "Cmcm", "cell": {"a": 5.85, "b": 8.79, "c": 13.122}, "sites": [["Ca", "4c", 0, 0.1667, 0.25], ["Al", "8d", 0.25, 0.25, 0], ["H", "8f", 0, 0.0383, 0.561], ["H", "8f", 0, 0.1623, 0.6886], ["Si", "8f", 0, 0.4807, 0.6328], ["O", "4c", 0, 0.4504, 0.25], ["O", "4c", 0, 0.8899, 0.25], ["O", "8f", 0, 0.1382, 0.5477], ["O", "8f", 0, 0.3629, 0.0648], ["O", "16h", 0.2273, 0.3785, 0.617]]}}, "measured": ["Measured at 295 K: a = 5.850 Å, b = 8.790 Å and c = 13.122 Å (Kolesov et al., European Journal of Mineralogy, 2007; COD 9010839). The relaxed volume is 1.6% larger. In the measured cell, the relaxed fractional coordinates put every atom within 0.08 Å of its measured place."], "notes_on_the_results": {"notes": ["Relaxed CaAl₂Si₂O₇(OH)₂·H₂O: space group Cmcm, 38 atoms in the primitive cell, 9.02 Å³ per atom, 3.05 g/cm³", "Neighbours: Ca has 8 O (6 at 2.38 to 2.51 and 2 at 3.00 Å) [4 more O at 3.50 to 3.58 Å]. Al has 6 O (2 at 1.88, 2 at 1.93 and 2 at 1.95 Å) [AlO₆ octahedron, angles 80 to 100°]. H1 has 1 O at 0.98 Å, and faces 2 O at 2.18 Å (O–H···O 131°). H2 has 1 O at 0.98 Å, and faces 1 O at 1.80 Å (O–H···O 140°). Si has 4 O (2 at 1.63, 1 at 1.66 and 1 at 1.67 Å) [SiO₄ tetrahedron, angles 101 to 113°]. O1 has 2 Si at 1.67 Å (136° apart) and 1 Ca at 2.51 Å. O2 has 2 H at 0.98 Å (113° apart) and 1 Ca at 2.38 Å. O3 has 1 H at 0.98 Å and 2 Al at 1.88 Å (Al–O–Al 102°). O4 has 1 Si at 1.66 Å, 2 Al at 1.95 Å and 1 Ca at 3.00 Å. O5 has 1 Si at 1.63 Å, 1 Al at 1.93 Å (Si–O–Al 119°) and 1 Ca at 2.41 Å. The shortest Al–Al distance is 2.93 Å, Al–Si 3.08 Å, Si–Si 3.09 Å, Ca–Si 3.49 Å and Ca–Al 3.69 Å.", "Formation energy: −2.554 eV per atom, from fcc Ca (space group Fm-3m), fcc Al (space group Fm-3m), H₂ molecules, Si (space group Fd-3m) and O₂ molecules.", "Magnetism: no moments survive from a start with parallel spins.", "Band gap (optB88-vdW): 5.30 eV, direct, at Γ."]}, "run_times": {"this_calculation": ["The learned potential PET-MAD, first guess at the structure, which DFT may not use (38 atoms): 12 s on 4 vCPUs (Intel Xeon).", "VASP, optB88-vdW single point, 2 runs (38 atoms): 99 s (16 k-points, spin-polarised, light settings) and 2.7 min (64 k-points) on 32 vCPUs (AMD EPYC).", "The learned potential PET-OMat, finite-difference Hessian to precondition DFT's relaxation (38 atoms): 14 s on 4 vCPUs (Intel Xeon).", "VASP, optB88-vdW relaxation (38 atoms, 16 k-points, 4 steps): 4.0 min on 32 vCPUs (AMD EPYC).", "VASP, optB88-vdW single point with band energies (38 atoms, 32 k-points, bands at 62 k-points): 4.5 min on 32 vCPUs (AMD EPYC).", "Together these used 6.9 vCPU-hours."]}}